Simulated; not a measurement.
{"formula": "Rb2(OH)Br", "space_group": "P2_1/m", "property": "point defect", "of": {"defect": "Br vacancy"}, "method": {"name": "HSE06 supercell at one k-point, with the atoms held where r²SCAN+rVV10 left them after a search in PBEsol, and corrected for its size", "program": "VASP 6.6.1, with our DFT code for the band gap and the permittivities, and pydefect 0.10.1 for the correction", "known_error": "Seven anion vacancies' levels were 0.5 eV from measured ones on average."}, "notes": ["Charges from +1 to −1 were calculated, in a supercell of 50 atoms whose images lie 10.3 Å apart. There, at one mean-value k-point, away from Γ, VASP relaxed six defect structures with PBEsol, and then, with r²SCAN+rVV10, the best at each charge that the defect held. A relaxation stops, often at its first step in the second functional, once it is predicted to gain under 4 meV more in the first or 8 meV in the second, and that gain is counted. One that runs out of steps may have up to 50 meV left. The size correction (after Kumagai and Oba) uses a static permittivity of 4.9 to 6.2 by axis.", "The remaining notes are on the crystal's structure and ground state.", "The gap in r²SCAN+rVV10 is typically 20 to 30% too narrow, by our tests."], "caution": "Some of these results are doubtful; see the notes after them.", "structure": {"cell": {"a": 6.848, "b": 4.43, "c": 8.845, "beta": 108.38}, "sites": [["Rb", "2e", 0.207, 0.25, 0.3831], ["Rb", "2e", 0.2175, 0.25, 0.9643], ["O", "2e", 0.808, 0.25, 0.8291], ["H", "2e", 0.6595, 0.25, 0.7886], ["Br", "2e", 0.6764, 0.25, 0.3016]], "relaxed_in": "r²SCAN+rVV10", "starting_structure": "a calculated one from the Materials Project"}, "values": {"host_band_gap_eV": 5.05, "stable_charges": [1, 0], "transition_levels": [{"charges": "+1/0", "above_valence_band_eV": 4.0, "below_conduction_band_eV": 1.05}]}, "ground_state": {"method": "r²SCAN+rVV10", "program": "our DFT code", "energy_above_hull_meV_per_atom": 9, "magnetic_order": "none"}, "notes_on_the_results": {"notes": ["VASP then ran HSE06 on three of the defect's structures and on the perfect cell, with the atoms held. Those are the states that were stable in r²SCAN or might become so, and the hybrid hasn't tested any other charge. The valence-band top is the perfect cell's highest level, moved by r²SCAN's step from its k-point to the true top, and the gap of 5.0 eV is HSE06's by our DFT code.", "As the Fermi level rises through the gap, the defect's charge goes from +1 to 0. (+1/0) lies 4.00 eV above the valence-band top and 1.05 eV below the conduction-band bottom. No negative state was found to be stable in the gap (though the crossing (0/−1) lies only 0.13 eV inside the conduction band).", "Counting from the valence-band top, the study from r²SCAN+rVV10's energies, in the same gap, has (+1/0) at 3.75 eV.", "At a charge of +1, its 2 nearest H (at first 3.11 Å away) move about 0.1 Å outwards, and its 7 nearest Rb (at first 3.45 to 3.59 Å away) move by up to 0.2 Å outwards. At a charge of 0, with one unpaired electron and 75% of the atoms' spin on seven Rb, its 2 nearest H (at first 3.11 Å away) move about 0.05 Å outwards, and its 7 nearest Rb (at first 3.45 to 3.59 Å away) move by under 0.05 Å on average.", "HSE06 often makes so wide a gap too narrow, by a few tenths of an eV or, in the widest, by over 2 eV, so levels may lie further from one edge or both than is given, and one just inside the true gap may be missed."]}, "run_times": {"this_property": ["Our DFT code, r²SCAN single point, 2 runs (10 atoms): 7 s (36 k-points) and 13 s (144 k-points) on 4 vCPUs (AMD EPYC).", "Our DFT code, r²SCAN single point with band energies (10 atoms, 36 k-points, bands at 96 k-points): 9 s on 16 vCPUs (AMD EPYC).", "Our DFT code, r²SCAN single point with band energies (10 atoms, 36 k-points, bands at 37 k-points): 7 s on 4 vCPUs (AMD EPYC).", "Our DFT code, HSE06 single point with band energies (10 atoms, 30 k-points, bands at 3 k-points): 73 s on 16 vCPUs (Intel Xeon).", "Our DFT code, r²SCAN single point with band energies (10 atoms, 80 k-points, bands at 4 k-points): 9 s on 4 vCPUs (Intel Xeon).", "Our DFT code, r²SCAN DFPT Γ-point phonons, permittivity and Born charges with their ground state (10 atoms, 36 k-points, further k-points of its own for the field's response): 23 s on 16 vCPUs (Intel Xeon).", "pydefect, finite-size charge corrections, 7 runs: 2 to 3 s each on 4 vCPUs (AMD EPYC), summing to 19 s.", "Its runs, timed or not, include those on the perfect crystal, and the semilocal search for the defect's structures."]}}